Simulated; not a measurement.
{"material": "amorphous SiO₂/largely crystalline HfO₂ with an oxide layer of 50% Dy and 50% P", "family": "dipole layers between amorphous silica and largely crystalline hafnia", "design": {"dopant": "Dy", "codopant": "P", "share": 50}, "added_cations_1e14_per_cm2": {"Dy": 3.63, "P": 3.63}, "method": "Learned potentials made this structure. NEP89 quenched the two films, and PET-MAD relaxed them, and then, with every mass set to 25 u, melted the middle of the stack at 5000 K, held it at 3200 K for 4.5 ps, cooled it to 1400 K in 9 ps and then to 100 K, and relaxed it. r²SCAN in our DFT code at 500 eV (PAW, Γ point, dipole correction) then relaxed it for up to 12 steps, towards 0.12 eV/Å. Atoms tagged 0 stayed where the potentials put them, and those tagged 2 moved as one body. The undoped stacks' and crystalline oxides' values were calculated beforehand in our DFT code, with the same PAW files. A threshold shift is the vacuum step of a blank, which is the same stack with a layer of HfO₂, less this stack's. The learned potential is poor for open 4f shells, so it melted Y in place of Dy, and only the DFT relaxation tells the two apart. There Dy is trivalent, with its 4f electrons held in the core, so their levels are left out of the gap. In trials with P alone, no chain of bonds joined the silica to the hafnia in 3 of 16 cells. The shift of such a cell is that of two separate faces with the oxide between them, and not of a bonded gate stack.", "check_against_measurements": "This method missed its check: for six elements, differences between mean shifts were 0.32 V off, where 0.25 was allowed and predicting no change gives 0.44. That supports a large change's direction, and not its size. The other quantities are unchecked. Measured with Dy alone, in other stacks: about −0.25 V from a 1 nm cap, of which an unknown share reached the interface (Van Elshocht et al., Journal of Vacuum Science and Technology B 27, 209, 2009). No measured shift was compared for P.", "limits": "There is no silicon channel, gate metal or fixed charge, and the layer was put at the interface by hand. The potentials have no explicit long-range electrostatics. PET-MAD's energies favour large dipoles more than r²SCAN's do, so it probably exaggerates differences between layers. The slab's free faces can set its gap. The melt's height is fixed by an assumed volume for each oxide, which the added thickness mostly repeats.", "note": "This is one small glass. Its step scatters from glass to glass by 0.6 to 1.2 V, depending on the layer, so only the mean of many is a prediction. A state's shares are as our DFT code divides it among the atoms, and another division would give other shares.", "caution": "Some of these results are doubtful; see the notes after them.", "zero_of_the_shifts": "The blank only adds HfO₂ to HfO₂, which should shift nothing, yet its vacuum step lies 0.26 ± 0.05 V from that of the stack with no layer, for an unknown cause. So the zero of these shifts is unsure by about that much, and those from the blank were mostly more negative than the measured ones. This layer's mean shift is negative from the blank and positive from the stack with no layer, so the calculation doesn't show which way it moves a threshold.", "threshold_shift_of_all_cells_V": {"mean": -0.204, "standard_error": 0.08, "cells": 128, "mean_from_the_stack_with_no_layer": 0.061}, "r2SCAN": {"vacuum_step_hafnia_less_silica_eV": -0.404, "slab_gap_eV": 4.065, "highest_filled_state_shares": {"O": 0.95, "Si": 0.0, "Hf": 0.05, "P": 0.0, "Dy": 0.0}, "lowest_empty_state_shares": {"O": 0.41, "Si": 0.0, "Hf": 0.58, "P": 0.0, "Dy": 0.01}, "threshold_shift_V": -1.058, "largest_force_left_eV_per_angstrom": 0.113, "dopants": {"Dy": {"effective_coordination_number": 5.51, "oxygen_bond_angstrom": 2.255, "share_of_its_oxygens_on_Si": 0.11, "share_of_its_oxygens_on_Hf": 0.67}, "P": {"effective_coordination_number": 3.96, "oxygen_bond_angstrom": 1.537, "share_of_its_oxygens_on_Si": 0.12, "share_of_its_oxygens_on_Hf": 0.62}}, "Si_O_Si_bridges": 46, "oxygens_on_one_Si": 4, "O_O_bonds": 0}, "structure_from_the_learned_potentials": {"cell_angstrom": [10.5, 10.5, 30.0], "elements": "O Si O O O O O O O O O O O Si Si Si O O Si Si O O O O Si Si O Si Si O Si O Si O O O O Si O Si Si O O O Si O O O O O Si O O O O O O O Si O Si O Si O O Si Si Si Si O O O Hf O O Hf Hf O O O O O O O O O O O O Hf O O O Hf O Hf O O O O O O Hf O Hf O O Hf Hf Hf O O Hf O O O Hf Hf O O O O Hf O Hf Hf O Hf O Hf O Hf O O Hf Hf O O O Hf O O O Hf O P O P O O O O O O Dy O O O O Dy O Dy O O O P Dy P", "tags": "011001110001000011001101111100011001001110000010100101100001111000110011111211222221112122211112112122211122112122221122112121221122211222111212111111111111111111111111", "positions_angstrom": [[9.02, 7.674, 6.306], [8.82, 9.999, 12.291], [3.349, 7.815, 10.66], [6.569, 7.898, 8.916], [5.704, 0.952, 7.958], [1.998, 8.478, 12.684], [4.823, 1.072, 11.883], [2.952, 1.656, 9.89], [7.184, 9.766, 6.368], [5.627, 4.313, 5.74], [6.888, 3.154, 7.625], [0.962, 4.265, 12.168], [9.786, 10.264, 6.266], [10.114, 6.482, 6.644], [3.222, 9.884, 6.586], [6.782, 3.162, 5.997], [6.968, 6.818, 12.75], [10.438, 10.349, 12.253], [4.653, 4.762, 7.006], [9.652, 3.538, 6.281], [5.702, 5.963, 10.652], [0.811, 6.598, 10.794], [3.261, 10.345, 8.138], [5.439, 2.656, 10.023], [5.671, 6.005, 12.273], [2.307, 6.688, 10.152], [1.767, 9.995, 10.489], [8.442, 7.167, 12.218], [9.175, 4.836, 8.903], [6.327, 1.685, 5.506], [5.993, 0.391, 6.434], [8.038, 9.848, 10.816], [1.492, 9.957, 12.105], [0.166, 2.249, 6.139], [3.303, 5.57, 6.581], [9.433, 5.923, 12.5], [5.41, 5.811, 7.972], [2.508, 6.942, 6.998], [4.864, 0.484, 14.535], [4.149, 2.135, 10.886], [7.92, 8.656, 9.678], [2.224, 7.022, 8.591], [3.272, 8.268, 6.506], [9.987, 6.098, 8.236], [8.67, 9.215, 6.797], [1.891, 0.118, 5.965], [8.495, 7.424, 10.601], [4.352, 3.371, 7.842], [4.513, 9.221, 12.704], [10.084, 5.055, 5.834], [0.534, 0.724, 6.668], [9.793, 4.428, 10.313], [1.067, 7.062, 6.287], [2.509, 0.448, 12.959], [5.792, 1.431, 17.119], [8.748, 9.251, 8.418], [8.274, 3.358, 5.425], [9.363, 3.619, 7.864], [5.638, 2.512, 8.431], [3.475, 3.157, 11.953], [4.161, 0.255, 13.103], [1.242, 5.819, 18.297], [10.489, 5.335, 11.439], [4.597, 10.316, 5.866], [0.81, 0.624, 8.298], [6.348, 6.304, 9.172], [2.559, 4.433, 12.116], [3.534, 8.051, 12.248], [2.168, 0.381, 9.188], [7.698, 5.417, 9.167], [8.026, 0.507, 13.207], [2.933, 5.303, 10.789], [8.676, 10.132, 20.396], [8.8, 8.886, 18.766], [7.181, 8.892, 20.961], [1.919, 0.879, 24.142], [1.932, 9.812, 20.381], [9.52, 10.353, 15.978], [3.668, 7.278, 24.574], [3.668, 10.084, 24.515], [7.167, 10.086, 24.523], [7.17, 2.028, 24.573], [3.669, 4.835, 24.52], [10.476, 7.872, 17.109], [0.401, 2.119, 17.066], [0.375, 3.558, 20.928], [8.909, 4.882, 22.566], [7.019, 4.666, 17.877], [8.917, 7.603, 22.759], [8.918, 0.881, 24.145], [5.417, 10.13, 22.561], [2.181, 1.202, 20.189], [4.318, 6.743, 12.794], [5.432, 4.367, 19.999], [5.658, 6.299, 19.444], [1.919, 6.129, 24.147], [3.637, 4.168, 20.838], [2.079, 3.853, 15.823], [8.908, 10.13, 22.561], [4.289, 7.793, 17.497], [7.166, 4.837, 24.528], [5.418, 4.881, 22.566], [5.42, 0.88, 24.146], [9.631, 1.303, 20.419], [0.564, 1.929, 19.268], [3.561, 8.819, 20.943], [3.668, 2.026, 24.573], [0.169, 3.466, 23.047], [8.573, 8.834, 16.794], [0.963, 0.166, 16.665], [1.916, 4.877, 22.564], [6.81, 9.541, 16.218], [3.67, 8.715, 23.044], [1.919, 2.351, 22.755], [5.419, 7.602, 22.761], [1.916, 10.126, 22.56], [1.81, 4.82, 20.258], [9.119, 4.624, 20.424], [0.166, 10.085, 24.512], [0.169, 7.278, 24.573], [0.155, 6.099, 20.611], [2.879, 0.89, 16.874], [0.169, 8.714, 23.043], [2.771, 5.017, 13.671], [7.169, 3.471, 23.05], [0.446, 4.17, 17.224], [7.17, 7.279, 24.575], [3.669, 3.466, 23.046], [2.239, 9.092, 16.031], [5.326, 6.058, 17.238], [0.17, 2.026, 24.572], [8.917, 6.132, 24.15], [5.421, 2.353, 22.761], [7.262, 3.915, 20.803], [10.454, 7.566, 19.186], [5.42, 6.13, 24.151], [8.919, 2.354, 22.759], [0.167, 4.836, 24.518], [9.719, 3.652, 18.768], [2.082, 7.406, 17.015], [0.034, 8.968, 20.801], [1.918, 7.6, 22.757], [0.669, 10.434, 18.568], [7.168, 8.72, 23.047], [3.471, 5.989, 15.942], [5.925, 1.084, 18.651], [8.871, 8.505, 12.986], [2.392, 5.207, 15.139], [1.889, 8.178, 18.957], [5.05, 10.292, 18.771], [9.219, 5.144, 16.625], [1.163, 6.067, 15.44], [7.034, 3.151, 14.671], [4.593, 3.42, 15.082], [7.139, 0.952, 15.029], [1.904, 3.488, 18.684], [7.323, 0.756, 19.134], [5.693, 4.559, 13.06], [6.046, 5.407, 15.396], [5.367, 8.372, 19.972], [4.423, 4.566, 18.129], [3.78, 2.787, 17.057], [5.285, 2.296, 19.343], [8.775, 6.106, 18.939], [7.457, 6.928, 17.02], [8.142, 5.638, 17.572], [4.449, 9.866, 16.511], [5.864, 4.108, 14.591]]}, "structure_after_r2SCAN": {"cell_angstrom": [10.5, 10.5, 30.0], "elements": "O Si O O O O O O O O O O O Si Si Si O O Si Si O O O O Si Si O Si Si O Si O Si O O O O Si O Si Si O O O Si O O O O O Si O O O O O O O Si O Si O Si O O Si Si Si Si O O O Hf O O Hf Hf O O O O O O O O O O O O Hf O O O Hf O Hf O O O O O O Hf O Hf O O Hf Hf Hf O O Hf O O O Hf Hf O O O O Hf O Hf Hf O Hf O Hf O Hf O O Hf Hf O O O Hf O O O Hf O P O P O O O O O O Dy O O O O Dy O Dy O O O P Dy P", "tags": "011001110001000011001101111100011001001110000010100101100001111000110011111211222221112122211112112122211122112122221122112121221122211222111212111111111111111111111111", "positions_angstrom": [[9.02, 7.674, 6.306], [8.784, 10.045, 12.24], [3.35, 7.792, 10.662], [6.569, 7.898, 8.916], [5.704, 0.952, 7.958], [1.976, 8.474, 12.655], [4.752, 0.959, 11.665], [2.899, 1.712, 9.815], [7.184, 9.766, 6.368], [5.627, 4.313, 5.74], [6.888, 3.154, 7.625], [0.947, 4.214, 12.112], [9.786, 10.264, 6.266], [10.114, 6.482, 6.644], [3.222, 9.884, 6.586], [6.782, 3.162, 5.997], [6.983, 6.82, 12.696], [10.417, 10.334, 12.187], [4.653, 4.762, 7.006], [9.652, 3.538, 6.281], [5.669, 5.983, 10.615], [0.834, 6.578, 10.804], [3.261, 10.345, 8.138], [5.429, 2.696, 10.01], [5.673, 6.028, 12.228], [2.319, 6.664, 10.141], [1.794, 9.976, 10.467], [8.458, 7.198, 12.208], [9.175, 4.836, 8.903], [6.327, 1.685, 5.506], [5.993, 0.391, 6.434], [7.991, 9.848, 10.783], [1.473, 9.947, 12.072], [0.166, 2.249, 6.139], [3.303, 5.57, 6.581], [9.464, 5.968, 12.512], [5.41, 5.811, 7.972], [2.508, 6.942, 6.998], [4.868, 0.695, 14.35], [4.115, 2.143, 10.806], [7.913, 8.65, 9.668], [2.224, 7.022, 8.591], [3.272, 8.268, 6.506], [9.987, 6.098, 8.236], [8.67, 9.215, 6.797], [1.891, 0.118, 5.965], [8.537, 7.441, 10.589], [4.352, 3.371, 7.842], [4.466, 9.235, 12.75], [10.084, 5.055, 5.834], [0.534, 0.724, 6.668], [9.77, 4.439, 10.318], [1.067, 7.062, 6.287], [2.47, 0.47, 12.899], [5.693, 1.631, 16.857], [8.748, 9.251, 8.418], [8.274, 3.358, 5.425], [9.363, 3.619, 7.864], [5.638, 2.512, 8.431], [3.458, 3.11, 11.929], [4.129, 0.301, 12.994], [1.075, 6.035, 17.976], [10.485, 5.331, 11.444], [4.597, 10.316, 5.866], [0.81, 0.624, 8.298], [6.348, 6.304, 9.172], [2.541, 4.393, 12.021], [3.523, 8.059, 12.246], [2.168, 0.381, 9.188], [7.698, 5.417, 9.167], [8.012, 0.632, 13.065], [2.933, 5.242, 10.689], [8.532, 10.349, 20.048], [8.661, 9.103, 18.408], [7.038, 9.099, 20.587], [1.742, 1.093, 23.758], [1.769, 10.038, 20.02], [9.318, 10.593, 15.69], [3.491, 7.492, 24.19], [3.491, 10.299, 24.131], [6.99, 10.301, 24.138], [6.993, 2.242, 24.189], [3.492, 5.05, 24.136], [10.336, 8.045, 16.753], [0.263, 2.346, 16.683], [0.214, 3.759, 20.544], [8.732, 5.096, 22.182], [6.857, 4.859, 17.575], [8.74, 7.818, 22.374], [8.741, 1.096, 23.761], [5.24, 10.344, 22.177], [2.072, 1.411, 19.779], [4.355, 6.787, 12.778], [5.276, 4.641, 19.738], [5.567, 6.544, 19.161], [1.742, 6.344, 23.763], [3.454, 4.359, 20.497], [2.075, 3.996, 15.627], [8.73, 10.345, 22.176], [4.161, 8.043, 17.249], [6.989, 5.052, 24.144], [5.24, 5.096, 22.181], [5.243, 1.094, 23.762], [9.533, 1.493, 20.045], [0.436, 2.141, 18.88], [3.381, 9.025, 20.571], [3.491, 2.24, 24.188], [-0.008, 3.68, 22.662], [8.457, 8.983, 16.452], [0.833, 0.407, 16.29], [1.739, 5.092, 22.18], [6.675, 9.725, 16.006], [3.493, 8.93, 22.66], [1.742, 2.565, 22.371], [5.242, 7.817, 22.377], [1.739, 10.34, 22.175], [1.645, 5.036, 19.912], [8.958, 4.802, 20.043], [-0.011, 10.3, 24.128], [-0.008, 7.492, 24.188], [-0.03, 6.295, 20.273], [2.738, 1.103, 16.564], [-0.008, 8.929, 22.658], [2.754, 5.127, 13.486], [6.992, 3.685, 22.665], [0.306, 4.407, 16.852], [6.993, 7.494, 24.191], [3.492, 3.681, 22.662], [2.106, 9.299, 15.727], [5.181, 6.308, 16.979], [-0.007, 2.241, 24.187], [8.74, 6.346, 23.766], [5.244, 2.568, 22.376], [7.102, 4.092, 20.448], [10.287, 7.754, 18.854], [5.242, 6.345, 23.766], [8.742, 2.569, 22.374], [-0.01, 5.05, 24.134], [9.578, 3.859, 18.377], [1.934, 7.628, 16.718], [-0.131, 9.175, 20.432], [1.741, 7.814, 22.373], [0.545, 10.646, 18.176], [6.991, 8.934, 22.662], [3.353, 6.234, 15.668], [5.772, 1.334, 18.388], [8.81, 8.564, 12.984], [2.329, 5.339, 14.934], [1.718, 8.383, 18.619], [4.888, 10.554, 18.503], [9.037, 5.341, 16.261], [1.027, 6.109, 15.186], [7.036, 3.328, 14.621], [4.563, 3.551, 14.994], [7.162, 1.13, 14.917], [1.75, 3.71, 18.337], [7.149, 1.042, 18.928], [5.673, 4.549, 12.92], [5.937, 5.596, 15.152], [5.21, 8.62, 19.637], [4.226, 4.883, 17.889], [3.678, 2.969, 16.959], [5.079, 2.564, 19.002], [8.627, 6.296, 18.581], [7.302, 7.124, 16.704], [7.977, 5.82, 17.228], [4.337, 10.098, 16.265], [5.824, 4.22, 14.483]]}, "notes_on_the_results": {"known_limit": "Where our DFT code holds a lanthanide's 4f shell in the core, it uses pslibrary's PAW files with an added f projector. That projector was set by agreement with VASP, so a repeat in VASP isn't wholly independent. "}, "run_times": ["melt and quench of 2 cells with the learned potential PET-MAD, 64 runs (168 atoms): 2,572 to 6,268 s each on 4 vCPUs (AMD EPYC, Intel Xeon).", "r²SCAN relaxation in our DFT code, 128 runs (168 atoms): 143 to 1,090 s each on 16 vCPUs (AMD EPYC, Intel Xeon).", "HSE06 single point in our DFT code, 4 runs (168 atoms): 658 to 1,428 s each on 16 vCPUs (AMD EPYC, Intel Xeon)."]}